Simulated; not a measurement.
{"material": "amorphous Ga₀.₈Ti₀.₂O₁.₁₆N₀.₂₉ on SiGe₃", "family": "amorphous insulators on silicon, germanium and other cubic channels", "design": {"channel": "SiGe3", "host": "Ga", "guest": "Ti", "share": 0.2, "nitrogen": 0.2}, "what": "one periodic stack of amorphous Ga₀.₈Ti₀.₂O₁.₁₆N₀.₂₉ and SiGe₃(001), with two interfaces", "formula": "Ga48Ti12Ge64N20O82Si24", "method": "A stack is periodic, with two abrupt interfaces on SiGe₃(001), and has no native oxide, interlayer, hydrogen or fixed charge. The insulator has just enough extra anions to take the electrons of the faces' cut bonds. The channel is an unstrained, ordered cell of eight atoms, and not a random alloy. The insulator was melted and quenched between the faces by the learned potential PET-MAD, with every mass set to 25 u, under restraints that keep the channel whole, its back bonds free of anions, the anions apart and the film unpolarised. Then r²SCAN relaxed it for up to about eight steps at one k-point, with the channel's inner planes held, and lined up the two sides by the potentials at their atoms. The insulator's edges are medians over 6 cells of the glass alone, which PET-MAD quenched and r²SCAN relaxed. They are from PBE0 with 1/ε∞ of exact exchange, in one snapshot of PET-MAD's zero-point and 300 K vibrations. The channel's edges are HSE06's at r²SCAN's lattice, with the valence edge raised as spin–orbit coupling raises r²SCAN's. The code is our DFT code, but for the channel's lattice and spin–orbit shift and the glass's ε∞, which are VASP's.", "check_against_measurements": {"summary": "This method failed its check, against internal photoemission from one group on 12 channels and photoemission from seven groups on silicon. Between channels, a change in the insulator's conduction edge over the channel's valence edge was 0.68 eV off (root mean square), where 0.5 was allowed and predicting no change gives 0.70. A change of insulator was 0.69 eV off for electrons, against 0.64, and 0.87 for holes, against 0.92. Without silica, both were about twice as far off as predicting no change. Against internal photoemission, the conduction edges of insulators other than silica lay 0.5 eV too low on silicon, on average, and 0.5 eV too high on germanium. Barriers for holes were 0.7 eV too high on average, and Al₂O₃'s and HfO₂'s on silicon 0.9 to 2.3 eV too high. Nine of the alloy channels weren't compared, SiGe among them. The channel's gap, which the barrier for electrons subtracts, is unchecked, as are the density, the permittivity and the bonds.", "properties": {}}, "caveats": ["The potential feels no long-range field, and it sets where the ions near the interface end up, and so the interface's dipole. Melting eight pairs again in r²SCAN moved their mean barriers by up to 0.7 eV, and the standard errors leave that out.", "A stack has a gap if r²SCAN gives it over 0.3 eV at its one k-point. The others are averaged in, and the mean is unsound if they are the majority.", "By our own rule, a cell is partly crystallised if its cations' strongest Bragg peak is over half a perfect crystal's. Glassy ones have 0.15 to 0.4 of it, and some lie between.", "The hybrid's gaps of these glasses can miss those of real films by about 2 eV either way. Silica's is 9.9 eV against a measured 8.9 (Afanas'ev and Stesmans, 2000)."], "this_stack": {"electron_barrier_ev": 0.796, "hole_barrier_ev": 2.673, "r2scan_gap_at_one_k_point_ev": 0.626}, "mean_of_all_stacks": {"electron_barrier_ev": 0.581, "hole_barrier_ev": 2.89, "percent_with_a_gap": 90.0}, "partly_crystallised": false, "strongest_bragg_peak_of_the_cations": 0.228, "mean_atom_of_the_channel_faces": {"bonds_to_insulator_anions": 1.938, "bonds_to_insulator_cations": 0.0, "bonds_along_the_face": 0.0, "share_with_under_four_bonds": 0.125}, "largest_force_left_ev_angstrom": 0.236, "quench_ps": 15.0, "structure_from_learned_potential": {"lattice_angstrom": [[11.229, 0.0, 0.0], [0.0, 11.229, 0.0], [0.0, 0.0, 33.342]], "sites_fractional": [["Ge", 0.0352, 0.0195, 0.4243], ["Ge", 0.243, 0.2343, 0.4105], ["Ge", 0.0507, 0.5391, 0.4268], ["Ge", 0.2522, 0.7532, 0.4126], ["Ge", 0.5437, 0.9972, 0.4263], ["Ge", 0.7277, 0.2448, 0.426], ["Ge", 0.5184, 0.5188, 0.4182], ["Ge", 0.7339, 0.729, 0.4181], ["Ge", 0.3915, 0.1049, 0.3809], ["Ge", 0.3819, 0.626, 0.3743], ["Ge", 0.8782, 0.1264, 0.3854], ["Ge", 0.8871, 0.6206, 0.3818], ["Si", 0.1326, 0.3901, 0.3792], ["Si", 0.1267, 0.8836, 0.3759], ["Si", 0.6311, 0.3805, 0.3783], ["Si", 0.6337, 0.8715, 0.3756], ["Si", 0.2521, 0.0015, 0.3366], ["Si", 0.2541, 0.5018, 0.3359], ["Si", 0.7559, 0.0037, 0.3388], ["Si", 0.7568, 0.5012, 0.3383], ["Ge", 0.0007, 0.2549, 0.3404], ["Ge", 0.0004, 0.753, 0.3377], ["Ge", 0.503, 0.2506, 0.3388], ["Ge", 0.5039, 0.7559, 0.3351], ["Ge", 0.1264, 0.1236, 0.2947], ["Ge", 0.3736, 0.3764, 0.2947], ["Ge", 0.1264, 0.6236, 0.2947], ["Ge", 0.3736, 0.8764, 0.2947], ["Ge", 0.6264, 0.1236, 0.2947], ["Ge", 0.8736, 0.3764, 0.2947], ["Ge", 0.6264, 0.6236, 0.2947], ["Ge", 0.8736, 0.8764, 0.2947], ["Ge", 0.0014, 0.9986, 0.2516], ["Ge", 0.2486, 0.2514, 0.2516], ["Ge", 0.0014, 0.4986, 0.2516], ["Ge", 0.2486, 0.7514, 0.2516], ["Ge", 0.5014, 0.9986, 0.2516], ["Ge", 0.7486, 0.2514, 0.2516], ["Ge", 0.5014, 0.4986, 0.2516], ["Ge", 0.7486, 0.7514, 0.2516], ["Ge", 0.3736, 0.1236, 0.2096], ["Ge", 0.3736, 0.6236, 0.2096], ["Ge", 0.8736, 0.1236, 0.2096], ["Ge", 0.8736, 0.6236, 0.2096], ["Si", 0.1264, 0.3764, 0.2095], ["Si", 0.1264, 0.8764, 0.2095], ["Si", 0.6264, 0.3764, 0.2095], ["Si", 0.6264, 0.8764, 0.2095], ["Si", 0.2486, 0.9986, 0.1684], ["Si", 0.2486, 0.4986, 0.1684], ["Si", 0.7486, 0.9986, 0.1684], ["Si", 0.7486, 0.4986, 0.1684], ["Ge", 0.0014, 0.2514, 0.1684], ["Ge", 0.0014, 0.7514, 0.1684], ["Ge", 0.5014, 0.2514, 0.1684], ["Ge", 0.5014, 0.7514, 0.1684], ["Ge", 0.1264, 0.1236, 0.1263], ["Ge", 0.3736, 0.3764, 0.1263], ["Ge", 0.1264, 0.6236, 0.1263], ["Ge", 0.3736, 0.8764, 0.1263], ["Ge", 0.6264, 0.1236, 0.1263], ["Ge", 0.8736, 0.3764, 0.1263], ["Ge", 0.6264, 0.6236, 0.1263], ["Ge", 0.8736, 0.8764, 0.1263], ["Ge", 0.996, 0.007, 0.0816], ["Ge", 0.2473, 0.2563, 0.0809], ["Ge", 0.997, 0.5021, 0.082], ["Ge", 0.2476, 0.7554, 0.0817], ["Ge", 0.4955, 0.0009, 0.0819], ["Ge", 0.7555, 0.2491, 0.0811], ["Ge", 0.5092, 0.4886, 0.0834], ["Ge", 0.7477, 0.7528, 0.0838], ["Ge", 0.3749, 0.1293, 0.0376], ["Ge", 0.3757, 0.6133, 0.0462], ["Ge", 0.8554, 0.109, 0.0347], ["Ge", 0.8657, 0.6253, 0.0394], ["Si", 0.1175, 0.3825, 0.0386], ["Si", 0.1289, 0.8925, 0.0394], ["Si", 0.636, 0.3729, 0.0377], ["Si", 0.6231, 0.8733, 0.0424], ["Si", 0.2208, 0.0422, 0.9962], ["Si", 0.2487, 0.5074, 0.0033], ["Si", 0.7191, 0.9632, 0.9882], ["Si", 0.7267, 0.5222, 0.9949], ["Ge", 0.0001, 0.2419, 0.9941], ["Ge", 0.9612, 0.7974, 0.0077], ["Ge", 0.5453, 0.2115, 0.9958], ["Ge", 0.5173, 0.7221, 0.0048], ["N", 0.5762, 0.4669, 0.5224], ["O", 0.9691, 0.2829, 0.9373], ["O", 0.7387, 0.5665, 0.5891], ["N", 0.5543, 0.2069, 0.5547], ["O", 0.1383, 0.1406, 0.4333], ["O", 0.9953, 0.8925, 0.8276], ["Ti", 0.3609, 0.4926, 0.7871], ["N", 0.2391, 0.816, 0.5942], ["O", 0.4296, 0.9882, 0.8207], ["N", 0.469, 0.6522, 0.5881], ["O", 0.4003, 0.4653, 0.6824], ["Ga", 0.0192, 0.1778, 0.8966], ["Ga", 0.352, 0.4345, 0.9245], ["O", 0.9524, 0.9062, 0.902], ["O", 0.1196, 0.1387, 0.9828], ["Ga", 0.426, 0.8153, 0.8229], ["Ga", 0.5445, 0.0938, 0.8191], ["Ga", 0.6399, 0.1379, 0.727], ["Ga", 0.3122, 0.0922, 0.6567], ["Ga", 0.0687, 0.0228, 0.519], ["Ti", 0.9178, 0.1508, 0.7651], ["O", 0.5187, 0.8087, 0.7206], ["Ga", 0.409, 0.5647, 0.6333], ["Ga", 0.5148, 0.8916, 0.9231], ["O", 0.1571, 0.6528, 0.44], ["Ga", 0.8445, 0.4465, 0.6004], ["O", 0.8051, 0.1781, 0.7251], ["Ga", 0.9451, 0.6273, 0.8646], ["N", 0.476, 0.9128, 0.5518], ["Ga", 0.2271, 0.568, 0.867], ["Ga", 0.5806, 0.5289, 0.5752], ["O", 0.2821, 0.1845, 0.7066], ["Ti", 0.997, 0.3749, 0.8147], ["O", 0.193, 0.6222, 0.9799], ["O", 0.102, 0.6813, 0.861], ["O", 0.6489, 0.0923, 0.9809], ["O", 0.7426, 0.3641, 0.8804], ["Ga", 0.2888, 0.048, 0.9048], ["O", 0.248, 0.9244, 0.8561], ["O", 0.7485, 0.8727, 0.8674], ["Ga", 0.9765, 0.2786, 0.5572], ["N", 0.7412, 0.0057, 0.5361], ["O", 0.8678, 0.1258, 0.8796], ["O", 0.0525, 0.2588, 0.7688], ["O", 0.1222, 0.0548, 0.8956], ["O", 0.5865, 0.798, 0.8013], ["O", 0.3014, 0.3106, 0.5674], ["Ga", 0.8671, 0.4056, 0.9139], ["Ti", 0.6405, 0.8827, 0.7543], ["O", 0.326, 0.1021, 0.598], ["O", 0.5429, 0.2631, 0.7249], ["N", 0.553, 0.9524, 0.4786], ["O", 0.7221, 0.2768, 0.4785], ["Ga", 0.4995, 0.2017, 0.8987], ["Ti", 0.3507, 0.7675, 0.7305], ["O", 0.6167, 0.0453, 0.7737], ["O", 0.2816, 0.8071, 0.5192], ["N", 0.8884, 0.9974, 0.6397], ["N", 0.0134, 0.9572, 0.5688], ["Ga", 0.2862, 0.7139, 0.946], ["O", 0.3158, 0.363, 0.7506], ["N", 0.994, 0.6759, 0.547], ["O", 0.5082, 0.4483, 0.8039], ["O", 0.329, 0.8416, 0.777], ["O", 0.0659, 0.1917, 0.5224], ["O", 0.4929, 0.8039, 0.8768], ["O", 0.2125, 0.8385, 0.7069], ["O", 0.2893, 0.996, 0.9575], ["O", 0.954, 0.4646, 0.8686], ["Ga", 0.5501, 0.9025, 0.6702], ["O", 0.8468, 0.0726, 0.8045], ["Ga", 0.5685, 0.795, 0.5795], ["Ga", 0.246, 0.8405, 0.6507], ["O", 0.8052, 0.4648, 0.9597], ["Ti", 0.6732, 0.3122, 0.5289], ["Ga", 0.2703, 0.0193, 0.8105], ["O", 0.3504, 0.8437, 0.4413], ["O", 0.6246, 0.6195, 0.9812], ["O", 0.2118, 0.4135, 0.8954], ["N", 0.6849, 0.7372, 0.5315], ["O", 0.1759, 0.8138, 0.9239], ["O", 0.0436, 0.7546, 0.6366], ["Ga", 0.258, 0.5567, 0.6907], ["Ti", 0.4172, 0.8313, 0.4928], ["O", 0.5151, 0.2684, 0.9481], ["O", 0.8646, 0.6796, 0.9104], ["N", 0.344, 0.6019, 0.9094], ["O", 0.4617, 0.0342, 0.906], ["Ga", 0.8296, 0.6861, 0.5571], ["N", 0.8165, 0.3266, 0.563], ["O", 0.234, 0.0427, 0.5307], ["O", 0.047, 0.7681, 0.7583], ["Ga", 0.7691, 0.226, 0.8496], ["N", 0.8537, 0.8807, 0.9788], ["Ti", 0.4451, 0.2602, 0.5944], ["Ga", 0.4729, 0.6381, 0.8771], ["Ga", 0.9797, 0.6134, 0.6647], ["O", 0.9636, 0.0149, 0.7289], ["N", 0.6398, 0.6109, 0.4408], ["N", 0.6662, 0.9923, 0.7001], ["Ga", 0.1008, 0.9192, 0.7372], ["N", 0.6005, 0.209, 0.8509], ["Ga", 0.8406, 0.9643, 0.5779], ["Ga", 0.3187, 0.9484, 0.5676], ["O", 0.4265, 0.2248, 0.6511], ["O", 0.499, 0.4148, 0.6069], ["O", 0.0619, 0.423, 0.5594], ["N", 0.2888, 0.6117, 0.748], ["N", 0.2586, 0.5506, 0.535], ["Ga", 0.3999, 0.5115, 0.5038], ["O", 0.8466, 0.6811, 0.823], ["O", 0.4175, 0.4507, 0.4531], ["O", 0.3304, 0.4155, 0.9777], ["Ga", 0.8841, 0.8219, 0.6466], ["Ti", 0.1068, 0.8663, 0.8802], ["Ga", 0.1141, 0.6143, 0.7555], ["Ga", 0.2133, 0.4478, 0.5795], ["Ga", 0.9188, 0.7943, 0.7907], ["Ga", 0.8738, 0.9781, 0.852], ["O", 0.4605, 0.6723, 0.4962], ["Ga", 0.6242, 0.6187, 0.4967], ["O", 0.0726, 0.266, 0.8513], ["O", 0.8544, 0.3012, 0.8063], ["O", 0.0729, 0.2001, 0.6002], ["N", 0.6269, 0.5915, 0.8622], ["O", 0.3305, 0.2039, 0.8894], ["O", 0.3416, 0.693, 0.6695], ["O", 0.0196, 0.4871, 0.4748], ["O", 0.0288, 0.5125, 0.7882], ["Ga", 0.6916, 0.7335, 0.8406], ["Ti", 0.4055, 0.3076, 0.7028], ["O", 0.2478, 0.5181, 0.627], ["Ga", 0.0677, 0.7926, 0.5803], ["O", 0.3918, 0.9464, 0.663], ["O", 0.8307, 0.8054, 0.5948], ["Ti", 0.5944, 0.4312, 0.8535], ["O", 0.1669, 0.0045, 0.6523], ["O", 0.473, 0.3993, 0.8871], ["Ga", 0.0783, 0.5559, 0.521], ["Ga", 0.5767, 0.0437, 0.5375], ["O", 0.9426, 0.4759, 0.6397], ["Ga", 0.831, 0.0317, 0.6907], ["O", 0.6662, 0.8933, 0.9448], ["O", 0.3713, 0.6496, 0.8291], ["O", 0.7895, 0.8434, 0.7614], ["O", 0.4362, 0.7882, 0.9616], ["Ti", 0.824, 0.8287, 0.9217], ["Ga", 0.2024, 0.1768, 0.5626], ["Ga", 0.3148, 0.6946, 0.5613], ["O", 0.0141, 0.9638, 0.4722], ["O", 0.1724, 0.0368, 0.7671], ["O", 0.7949, 0.8213, 0.4555], ["O", 0.2815, 0.1905, 0.81], ["Ga", 0.2143, 0.2156, 0.7584], ["O", 0.2455, 0.4481, 0.8234], ["O", 0.6149, 0.1375, 0.4212], ["Ga", 0.2398, 0.2966, 0.8543], ["Ga", 0.0418, 0.0456, 0.6192], ["Ga", 0.7123, 0.8816, 0.4985], ["O", 0.8614, 0.7102, 0.6843], ["O", 0.0963, 0.5641, 0.7015], ["O", 0.6236, 0.8396, 0.6283]]}, "structure_after_r2scan": {"lattice_angstrom": [[11.229, 0.0, 0.0], [0.0, 11.229, 0.0], [0.0, 0.0, 33.342]], "sites_fractional": [["Ge", 0.0315, 0.0137, 0.4238], ["Ge", 0.2341, 0.2226, 0.4068], ["Ge", 0.0484, 0.5344, 0.4263], ["Ge", 0.2493, 0.7481, 0.413], ["Ge", 0.5405, 0.9922, 0.427], ["Ge", 0.7211, 0.2366, 0.4255], ["Ge", 0.5151, 0.513, 0.4177], ["Ge", 0.7318, 0.7226, 0.4183], ["Ge", 0.391, 0.0995, 0.381], ["Ge", 0.3804, 0.6237, 0.3749], ["Ge", 0.874, 0.1219, 0.3862], ["Ge", 0.8858, 0.6185, 0.3821], ["Si", 0.1325, 0.3885, 0.3789], ["Si", 0.1265, 0.8804, 0.3764], ["Si", 0.629, 0.3759, 0.3788], ["Si", 0.6329, 0.8677, 0.377], ["Si", 0.2501, 0.9992, 0.3361], ["Si", 0.2537, 0.501, 0.3353], ["Si", 0.753, 0.0004, 0.3386], ["Si", 0.7549, 0.4987, 0.3384], ["Ge", 0.9987, 0.2523, 0.3405], ["Ge", 0.9996, 0.7511, 0.3374], ["Ge", 0.5016, 0.2479, 0.3386], ["Ge", 0.5025, 0.7549, 0.3352], ["Ge", 0.1264, 0.1236, 0.2947], ["Ge", 0.3736, 0.3764, 0.2947], ["Ge", 0.1264, 0.6236, 0.2947], ["Ge", 0.3736, 0.8764, 0.2947], ["Ge", 0.6264, 0.1236, 0.2947], ["Ge", 0.8736, 0.3764, 0.2947], ["Ge", 0.6264, 0.6236, 0.2947], ["Ge", 0.8736, 0.8764, 0.2947], ["Ge", 0.0014, 0.9986, 0.2516], ["Ge", 0.2486, 0.2514, 0.2516], ["Ge", 0.0014, 0.4986, 0.2516], ["Ge", 0.2486, 0.7514, 0.2516], ["Ge", 0.5014, 0.9986, 0.2516], ["Ge", 0.7486, 0.2514, 0.2516], ["Ge", 0.5014, 0.4986, 0.2516], ["Ge", 0.7486, 0.7514, 0.2516], ["Ge", 0.3736, 0.1236, 0.2096], ["Ge", 0.3736, 0.6236, 0.2096], ["Ge", 0.8736, 0.1236, 0.2096], ["Ge", 0.8736, 0.6236, 0.2096], ["Si", 0.1264, 0.3764, 0.2095], ["Si", 0.1264, 0.8764, 0.2095], ["Si", 0.6264, 0.3764, 0.2095], ["Si", 0.6264, 0.8764, 0.2095], ["Si", 0.2486, 0.9986, 0.1684], ["Si", 0.2486, 0.4986, 0.1684], ["Si", 0.7486, 0.9986, 0.1684], ["Si", 0.7486, 0.4986, 0.1684], ["Ge", 0.0014, 0.2514, 0.1684], ["Ge", 0.0014, 0.7514, 0.1684], ["Ge", 0.5014, 0.2514, 0.1684], ["Ge", 0.5014, 0.7514, 0.1684], ["Ge", 0.1264, 0.1236, 0.1263], ["Ge", 0.3736, 0.3764, 0.1263], ["Ge", 0.1264, 0.6236, 0.1263], ["Ge", 0.3736, 0.8764, 0.1263], ["Ge", 0.6264, 0.1236, 0.1263], ["Ge", 0.8736, 0.3764, 0.1263], ["Ge", 0.6264, 0.6236, 0.1263], ["Ge", 0.8736, 0.8764, 0.1263], ["Ge", 0.9952, 0.0069, 0.0817], ["Ge", 0.2466, 0.255, 0.081], ["Ge", 0.9963, 0.501, 0.0826], ["Ge", 0.2462, 0.7554, 0.0825], ["Ge", 0.4937, 0.0005, 0.0826], ["Ge", 0.7542, 0.2487, 0.0813], ["Ge", 0.5075, 0.4893, 0.0839], ["Ge", 0.7467, 0.7535, 0.0839], ["Ge", 0.3702, 0.1242, 0.0376], ["Ge", 0.3699, 0.6112, 0.0471], ["Ge", 0.8503, 0.1043, 0.0353], ["Ge", 0.8631, 0.621, 0.0399], ["Si", 0.1133, 0.3785, 0.0387], ["Si", 0.1259, 0.8886, 0.0391], ["Si", 0.6301, 0.3692, 0.0381], ["Si", 0.6159, 0.8694, 0.0428], ["Si", 0.2176, 0.0357, 0.9961], ["Si", 0.2445, 0.5035, 0.0046], ["Si", 0.7097, 0.9607, 0.9892], ["Si", 0.7215, 0.5187, 0.9974], ["Ge", 0.9965, 0.233, 0.9962], ["Ge", 0.952, 0.797, 0.0098], ["Ge", 0.5374, 0.2082, 0.9962], ["Ge", 0.5104, 0.717, 0.0052], ["N", 0.5735, 0.4539, 0.5222], ["O", 0.9559, 0.2687, 0.9396], ["O", 0.7348, 0.5523, 0.5888], ["N", 0.5486, 0.195, 0.5541], ["O", 0.1288, 0.1405, 0.4331], ["O", 0.9831, 0.8664, 0.831], ["Ti", 0.3562, 0.4895, 0.7905], ["N", 0.2357, 0.8016, 0.5948], ["O", 0.4122, 0.9831, 0.8144], ["N", 0.4659, 0.6369, 0.5888], ["O", 0.3976, 0.45, 0.6834], ["Ga", 0.0038, 0.1663, 0.8976], ["Ga", 0.3426, 0.426, 0.9253], ["O", 0.9395, 0.9027, 0.9036], ["O", 0.1164, 0.1331, 0.9834], ["Ga", 0.4145, 0.811, 0.8203], ["Ga", 0.5326, 0.0822, 0.8195], ["Ga", 0.6474, 0.1255, 0.7306], ["Ga", 0.3068, 0.0805, 0.6571], ["Ga", 0.0648, 0.0084, 0.519], ["Ti", 0.9442, 0.1087, 0.7606], ["O", 0.5104, 0.7964, 0.7225], ["Ga", 0.4072, 0.5462, 0.6337], ["Ga", 0.5046, 0.8824, 0.9224], ["O", 0.1538, 0.6479, 0.4402], ["Ga", 0.8425, 0.4337, 0.5991], ["O", 0.8144, 0.1521, 0.7255], ["Ga", 0.9296, 0.6152, 0.8677], ["N", 0.4722, 0.8984, 0.552], ["Ga", 0.2004, 0.5464, 0.8709], ["Ga", 0.5767, 0.514, 0.5751], ["O", 0.2758, 0.1737, 0.7093], ["Ti", 0.9776, 0.3599, 0.8161], ["O", 0.1869, 0.6168, 0.9808], ["O", 0.0867, 0.6656, 0.8639], ["O", 0.6416, 0.0902, 0.9807], ["O", 0.7249, 0.3552, 0.8863], ["Ga", 0.2775, 0.0352, 0.9031], ["O", 0.2348, 0.9193, 0.8557], ["O", 0.7371, 0.8639, 0.8675], ["Ga", 0.9716, 0.2642, 0.5567], ["N", 0.7368, 0.9946, 0.5362], ["O", 0.853, 0.115, 0.8791], ["O", 0.0424, 0.2476, 0.7689], ["O", 0.1082, 0.0443, 0.8964], ["O", 0.5771, 0.7925, 0.8022], ["O", 0.297, 0.2968, 0.5674], ["Ga", 0.8566, 0.3952, 0.9172], ["Ti", 0.6373, 0.8716, 0.7551], ["O", 0.3253, 0.0897, 0.5983], ["O", 0.5411, 0.2444, 0.7267], ["N", 0.549, 0.9432, 0.4794], ["O", 0.7243, 0.2718, 0.4784], ["Ga", 0.4868, 0.1907, 0.8991], ["Ti", 0.3433, 0.7521, 0.7301], ["O", 0.6238, 0.0335, 0.7775], ["O", 0.278, 0.7935, 0.5203], ["N", 0.8811, 0.9824, 0.638], ["N", 0.0092, 0.942, 0.5686], ["Ga", 0.2765, 0.7048, 0.9453], ["O", 0.313, 0.3563, 0.7519], ["N", 0.9897, 0.6612, 0.5477], ["O", 0.5012, 0.4384, 0.8056], ["O", 0.3094, 0.8306, 0.7756], ["O", 0.0621, 0.1773, 0.5224], ["O", 0.4727, 0.7978, 0.8756], ["O", 0.2035, 0.8182, 0.706], ["O", 0.284, 0.9907, 0.9567], ["O", 0.9423, 0.4534, 0.8724], ["Ga", 0.5427, 0.8887, 0.672], ["O", 0.8699, 0.0565, 0.8025], ["Ga", 0.5664, 0.7808, 0.5798], ["Ga", 0.2441, 0.8282, 0.6507], ["O", 0.8017, 0.4613, 0.9626], ["Ti", 0.6695, 0.3011, 0.5281], ["Ga", 0.2475, 0.0095, 0.8084], ["O", 0.3473, 0.8358, 0.4429], ["O", 0.6207, 0.6162, 0.983], ["O", 0.1984, 0.3953, 0.8989], ["N", 0.6794, 0.7254, 0.5321], ["O", 0.1673, 0.8068, 0.9238], ["O", 0.0369, 0.7382, 0.6362], ["Ga", 0.2531, 0.5407, 0.6903], ["Ti", 0.4134, 0.8194, 0.4938], ["O", 0.4983, 0.2583, 0.9483], ["O", 0.8524, 0.6749, 0.9128], ["N", 0.3272, 0.5913, 0.9076], ["O", 0.4522, 0.0229, 0.9036], ["Ga", 0.8249, 0.6734, 0.5567], ["N", 0.8118, 0.3126, 0.5626], ["O", 0.2299, 0.0283, 0.5313], ["O", 0.0383, 0.7431, 0.7603], ["Ga", 0.7524, 0.2223, 0.8535], ["N", 0.8423, 0.8748, 0.9799], ["Ti", 0.4402, 0.2449, 0.594], ["Ga", 0.454, 0.6324, 0.8751], ["Ga", 0.9741, 0.598, 0.6648], ["O", 0.9572, 0.9773, 0.7227], ["N", 0.6362, 0.6045, 0.4409], ["N", 0.6591, 0.9777, 0.7021], ["Ga", 0.0908, 0.8882, 0.737], ["N", 0.5868, 0.1971, 0.8519], ["Ga", 0.8351, 0.9505, 0.5778], ["Ga", 0.3151, 0.9339, 0.5677], ["O", 0.4187, 0.2117, 0.653], ["O", 0.4948, 0.3994, 0.6072], ["O", 0.0567, 0.4096, 0.5595], ["N", 0.2811, 0.5966, 0.7476], ["N", 0.2547, 0.5373, 0.5356], ["Ga", 0.3958, 0.4998, 0.5034], ["O", 0.8317, 0.663, 0.8251], ["O", 0.4138, 0.4438, 0.4525], ["O", 0.3308, 0.416, 0.9789], ["Ga", 0.8798, 0.8064, 0.6458], ["Ti", 0.0924, 0.8602, 0.8812], ["Ga", 0.1072, 0.5914, 0.7559], ["Ga", 0.2088, 0.4337, 0.5795], ["Ga", 0.9106, 0.7702, 0.7925], ["Ga", 0.8641, 0.9667, 0.8516], ["O", 0.4562, 0.6602, 0.4972], ["Ga", 0.6205, 0.6077, 0.4964], ["O", 0.0574, 0.2549, 0.8525], ["O", 0.8311, 0.305, 0.8122], ["O", 0.0685, 0.1858, 0.6], ["N", 0.6117, 0.5856, 0.8647], ["O", 0.3196, 0.1904, 0.8874], ["O", 0.3385, 0.6778, 0.6702], ["O", 0.0175, 0.4791, 0.4742], ["O", 0.0199, 0.4958, 0.7896], ["Ga", 0.6793, 0.724, 0.8415], ["Ti", 0.4047, 0.2931, 0.7041], ["O", 0.2451, 0.5015, 0.6277], ["Ga", 0.0648, 0.7784, 0.5801], ["O", 0.3843, 0.9337, 0.6652], ["O", 0.8217, 0.7913, 0.5947], ["Ti", 0.5851, 0.4256, 0.8562], ["O", 0.1632, 0.9923, 0.6519], ["O", 0.4613, 0.3909, 0.8876], ["Ga", 0.0753, 0.5435, 0.5209], ["Ga", 0.5709, 0.0311, 0.5359], ["O", 0.9368, 0.4605, 0.6398], ["Ga", 0.8216, 0.0137, 0.6887], ["O", 0.6549, 0.8903, 0.9453], ["O", 0.3717, 0.641, 0.8245], ["O", 0.7834, 0.8271, 0.7638], ["O", 0.4294, 0.7762, 0.9603], ["Ti", 0.8115, 0.8239, 0.9234], ["Ga", 0.1982, 0.1632, 0.5624], ["Ga", 0.3125, 0.6806, 0.562], ["O", 0.0144, 0.953, 0.4714], ["O", 0.1285, 0.0154, 0.77], ["O", 0.7933, 0.8108, 0.4568], ["O", 0.2599, 0.1785, 0.8091], ["Ga", 0.2075, 0.2257, 0.7585], ["O", 0.2402, 0.4375, 0.8262], ["O", 0.5979, 0.1401, 0.4265], ["Ga", 0.2246, 0.2846, 0.8551], ["Ga", 0.037, 0.0311, 0.6188], ["Ga", 0.7083, 0.87, 0.4988], ["O", 0.8559, 0.696, 0.6841], ["O", 0.0909, 0.5466, 0.7015], ["O", 0.6143, 0.828, 0.6294]]}, "definitions": "The barrier for holes is the channel's valence edge less the insulator's, and that for electrons is the insulator's conduction edge less the channel's. By our own rule, the glass's valence edge passes over one filled level for every 20 anions, which in oxides usually puts it 0.2 to 0.7 eV under the highest, and with nitrogen can put it further. Its conduction edge passes over up to as many empty levels that are spread over fewer than ten atoms.", "run_times": ["r²SCAN and HSE06 on the channel's crystal in our DFT code (8 atoms): 227 s on 16 vCPUs (AMD EPYC).", "melt, quench and vibrations of the glass with PET-MAD, 6 runs (123 atoms): 2,205 to 3,035 s each on 4 vCPUs (AMD EPYC).", "r²SCAN relaxation of the glass in our DFT code, 6 runs (123 atoms): 176 to 887 s each on 16 vCPUs (AMD EPYC, Intel Xeon).", "levels of the glass in our DFT code, once with HSE06 and twice with dielectric-dependent PBE0, 6 runs (123 atoms): 501 to 968 s each on 16 vCPUs (AMD EPYC, Intel Xeon).", "melt and quench of the insulator on the channel with PET-MAD, 10 runs (250 atoms): 577 to 1,654 s each on 16 vCPUs (AMD EPYC, Intel Xeon).", "r²SCAN relaxation of the stack in our DFT code, 10 runs (250 atoms): 303 to 751 s each on 16 vCPUs (AMD EPYC, Intel Xeon)."]}